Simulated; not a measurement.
{"formula": "Na5Cu3(PO4)4", "space_group": "P-1", "property": "plasma frequency and Fermi velocity", "method": {"name": "r²SCAN", "program": "The DFT code and BoltzTraP2 26.3.1", "known_error": "In our tests on 28 metals, its plasma frequencies missed the measured ones by 13% in the median and were mostly too high, most of all in the magnets Fe and FeSn, at 1.7 and 2.6 times the measured."}, "notes": ["BoltzTraP2 interpolated the bands from 962 irreducible k-points. The sums over the Fermi surface are at 300 K, without spin–orbit coupling. The plasma frequency is Drude's, unscreened. All electrons are taken to have one mean free path λ, which isn't calculated. Correlations that make electrons heavier are left out.", "These are the figures of the magnetic order that is given, and can change much with that order.", "The remaining notes are on the crystal's structure and ground state.", "Without a U, r²SCAN can turn an insulating oxide or halide with moments into a metal.", "r²SCAN can give a metal moments that are too large, or that the real one lacks, and can choose the wrong order."], "caution": "Some of these results are doubtful; see the notes after them.", "structure": {"cell": {"a": 4.885, "b": 8.62, "c": 9.262, "alpha": 62.64, "beta": 91.59, "gamma": 74.99}, "sites": [["Na", "1a", 0, 0, 0], ["Na", "2i", 0.3, 0.4593, 0.2642], ["Na", "2i", 0.3327, 0.3497, 0.6414], ["Cu", "1f", 0.5, 0, 0.5], ["Cu", "2i", 0.1536, 0.7558, 0.8003], ["P", "2i", 0.069, 0.8184, 0.4339], ["P", "2i", 0.2809, 0.3145, 0.971], ["O", "2i", 0.0296, 0.7006, 0.0118], ["O", "2i", 0.0281, 0.9882, 0.2657], ["O", "2i", 0.2207, 0.197, 0.5048], ["O", "2i", 0.2077, 0.6455, 0.4226], ["O", "2i", 0.2414, 0.5131, 0.8254], ["O", "2i", 0.2547, 0.8343, 0.5653], ["O", "2i", 0.4513, 0.1872, 0.9142], ["O", "2i", 0.4158, 0.2816, 0.139]], "relaxed_in": "r²SCAN", "starting_structure": "a calculated one from the Materials Project"}, "values": {"plasma_frequency_eV": 0.96, "rms_fermi_velocity_1e5_m_per_s": 2.43, "resistivity_times_mean_free_path_1e-16_ohm_m2": 129, "lowest_plasma_frequency_eV": 0.08, "highest_plasma_frequency_eV": 1.64, "resistivity_times_mean_free_path_along_best_axis_1e-16_ohm_m2": 44.1, "resistivity_times_mean_free_path_along_worst_axis_1e-16_ohm_m2": null, "spin_polarisation_of_current_percent": -100}, "ground_state": {"method": "r²SCAN", "program": "dft", "energy_above_hull_meV_per_atom": 22, "magnetic_order": "ferrimagnetic", "kind_of_order_is_decided_in_this_method": false}, "notes_on_the_results": {"notes": ["The plasma frequency is 1.64 eV along a, 0.25 at 15° from [1−11] and 0.08 at 9° from [011], with a root mean square of 0.96.", "The resistivity times λ is 44.1 × 10⁻¹⁶ Ω m² along a, 1900 at 15° from [1−11] and 20000 at 9° from [011], with a harmonic mean of 129. A product of over 999 isn't given as a value, since it is only rough, and the k-mesh's noise can make it far too low.", "The mean plasma frequency is 0.00 eV for the majority spin and 0.96 eV for the minority spin, which add in squares. In these sums the two spins have 0.00 and 0.07 states per eV and atom. With one relaxation time, the current's spin polarisation is 100%, in favour of the minority spin.", "A plasma frequency under 0.2 eV may be mostly the k-mesh's noise.", "Its free electrons move almost only along one direction. Such a metal often opens a gap by a Peierls distortion, which needs a larger cell or less symmetry than the relaxation allows.", "The remaining notes are on the crystal's structure and ground state.", "The magnetic order is undecided, since the lowest states are too close to rank with confidence.", "The ground state's Fermi level lies about 0.4 eV below a gap of about 0.7 eV, with 1 hole between them for every 28 atoms."]}, "run_times": {"this_property": ["r²SCAN single point with band energies, 7 runs (28 atoms, 336 k-points, spin-polarised): from 2.1 min (bands at 320 k-points) to 4.9 min (bands at 338 k-points) on 16 vCPUs (Intel Xeon), summing to 24 min.", "BoltzTraP2, band interpolation and Boltzmann transport, 3 runs (28 atoms, 6 bands): from 2 s (338 irreducible k-points) to 5 s (962 irreducible k-points) on 4 vCPUs (AMD EPYC), summing to 10 s.", "Together these used 6.5 vCPU-hours."]}}